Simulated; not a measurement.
{"formula": "Ti3TaRu4", "space_group": "I4/mmm", "property": "Mössbauer parameters", "of": {"nucleus": "99Ru"}, "method": {"name": "r²SCAN", "program": "dft", "known_error": "In our tests its isomer shifts missed 11 measured ones by 0.06 mm/s on average, of a range of 1.9."}, "notes": ["The parameters are for atoms at rest. Velocities are for the γ ray of 89.4 keV. The coupling is eQVzz, for the excited level's tabulated quadrupole moment Q of +231 mb (Stone, IAEA, INDC(NDS)-0833, 2021).", "The isomer shift is against Ru metal, from the density at the nucleus by a straight line that is fitted to the measured shifts of 11 sites. Four of those are complex ions, which we calculated in salts of our own choice. We haven't compared this nucleus's calculated couplings with measured ones.", "Spin–orbit coupling is left out, which can move the gradients at and beside Ta. In our tests it moved some heavy elements' by next to nothing, and Bi's in Bi₂Se₃ by over half."], "caution": "The crystal's structure or ground state is in some doubt; see the notes after the results.", "values": {"sites": {"Ru": {"isomer_shift_mm_per_s": 0.01, "quadrupole_coupling_mm_per_s": -0.01, "Vzz_1e21_V_per_m2": -0.118, "asymmetry": 0.01, "Vzz_axis": "at right angles to c"}}}, "structure": {"cell": {"a": 4.368, "c": 12.356}, "sites": [["Ti", "2a", 0, 0, 0], ["Ti", "4e", 0, 0, 0.2489], ["Ta", "2b", 0, 0, 0.5], ["Ru", "8g", 0, 0.5, 0.1261]], "relaxed_in": "r²SCAN", "starting_structure": "a guess, made by putting other elements into another crystal's structure, and relaxing or resizing it with learned potentials"}, "ground_state": {"method": "r²SCAN", "program": "dft", "energy_above_hull_meV_per_atom": 1, "magnetic_order": "none"}, "notes_on_the_results": {"notes": ["By Löwdin's projections, Ru's d orbitals hold 7.40 electrons, and dxy + dx²−y² − (dxz + dyz)/2 − dz² is +0.02, with z along the axis of Vzz. These counts move charge from anions to cations, so they compare only between sites with like neighbours, and to about 0.03 electron. A positive imbalance makes Vzz more positive, but uneven p orbitals, which aren't counted, often outweigh it.", "The remaining notes are on the crystal's structure and ground state.", "Learned potentials relaxed some other structures of this formula and put them higher, and DFT didn't calculate them, so one may still be lower."]}, "run_times": {"this_property": ["r²SCAN single point with electric field gradients (8 atoms, 4,000 k-points): 16 s on 16 vCPUs (AMD EPYC).", "r²SCAN single point with electric field gradients (8 atoms, 1,728 k-points): 21 s on 4 vCPUs (AMD EPYC).", "r²SCAN single point (8 atoms, 800 k-points): 19 s on 4 vCPUs (AMD EPYC).", "Together these used 6.9 vCPU-minutes."]}}